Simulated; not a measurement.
{"formula": "Zn2Sn3O8", "space_group": "C2/m", "property": "Seebeck coefficient against doping and temperature", "of": {"carriers": "electrons"}, "method": {"name": "Boltzmann equation at a constant relaxation time, on r²SCAN's bands with spin–orbit coupling", "program": "The DFT code and BoltzTraP2 26.3.1", "known_error": "In our only tests with gaps over 1 eV in r²SCAN, on three oxides and TiCoSb, whose gaps reach 2.2 eV, it fell short of all 14 measured coefficients, typically by a third."}, "notes": ["BoltzTraP2 interpolated the bands from 310 k-points that symmetry leaves distinct, and misses further points near the edges by about 1 meV.", "Each mass is that of one parabolic band with as many electrons and the same conductivity or Seebeck coefficient.", "The values without an axis are for grains of all orientations side by side. In so low a symmetry the axes are the conductivity's principal ones, which are found anew at each doping and temperature.", "While one sign of carrier conducts, the coefficient depends on how the relaxation time changes with energy, and not on its length. The second set of values has scattering in proportion to the density of states, which in doped crystals missed measurements by more, nearly always falling short, and sometimes had the wrong sign.", "The highest power factor is sought among the dopings of 10¹⁷ to 10²¹ per cm³ that give the coefficient the carriers' own sign, and leave the Fermi level within 0.5 eV of the gap.", "Doping only moves the Fermi level in the static crystal's bands, which is crude at 10²¹ per cm³. Phonon drag and polarons are left out, and whether the crystal can be so doped or so heated isn't calculated.", "The remaining notes are on the crystal's structure and ground state.", "The gap of an oxide of Zn, Cd, In or tetravalent Sn in r²SCAN is often half the real one."], "caution": "Some of these results are doubtful; see the notes after them.", "structure": {"cell": {"a": 10.149, "b": 6.315, "c": 5.4, "beta": 111.95}, "sites": [["Zn", "4i", 0.3298, 0, 0.8698], ["Sn", "2a", 0, 0, 0], ["Sn", "4h", 0, 0.262, 0.5], ["O", "4i", 0.115, 0, 0.7416], ["O", "4i", 0.3823, 0, 0.2626], ["O", "8j", 0.1106, 0.2366, 0.2538]], "relaxed_in": "r²SCAN", "starting_structure": "a calculated one from the Alexandria database"}, "values": {"net_doping_per_cm3": [1e+18, 1e+19, 1e+20, 1e+21], "seebeck_coefficient_microvolt_per_K": {"300 K": [-314, -136, -36, null], "600 K": [-404, -214, -71, null], "900 K": [-458, -265, -103, null]}, "seebeck_coefficient_with_scattering_by_density_of_states_microvolt_per_K": {"300 K": [-265, -99, -19, null], "600 K": [-354, -167, -40, null], "900 K": [-406, -214, -62, null]}, "seebeck_coefficient_by_axis_microvolt_per_K": {"best conducting": {"300 K": [-314, -136, -37, null], "600 K": [-405, -214, -72, null], "900 K": [-459, -265, -103, null]}, "second": {"300 K": [-314, -136, -37, null], "600 K": [-405, -214, -72, null], "900 K": [-459, -266, -104, null]}, "third": {"300 K": [-314, -136, -36, null], "600 K": [-403, -213, -70, null], "900 K": [-457, -263, -101, null]}}, "conductivity_over_relaxation_time_1e18_per_ohm_m_s": {"300 K": [0.11, 1.1, 9.7, null], "600 K": [0.11, 1.1, 9.5, null], "900 K": [0.1, 1.0, 9.3, null]}, "conductivity_over_relaxation_time_by_axis_1e18_per_ohm_m_s": {"best conducting": {"300 K": [0.12, 1.1, 10, null], "600 K": [0.11, 1.1, 10, null], "900 K": [0.11, 1.1, 9.8, null]}, "second": {"300 K": [0.11, 1.1, 10, null], "600 K": [0.11, 1.1, 9.9, null], "900 K": [0.11, 1.1, 9.7, null]}, "third": {"300 K": [0.1, 1.0, 8.8, null], "600 K": [0.1, 0.98, 8.7, null], "900 K": [0.095, 0.94, 8.5, null]}}, "fermi_level_above_the_conduction_band_bottom_eV": {"300 K": [-0.03, 0.06, 0.29, null], "600 K": [-0.11, 0.02, 0.28, null], "900 K": [-0.22, -0.03, 0.27, null]}, "conductivity_mass_in_electron_masses": {"300 K": [0.25, 0.26, 0.29, null], "600 K": [0.26, 0.27, 0.3, null], "900 K": [0.27, 0.28, 0.3, null]}, "seebeck_mass_in_electron_masses": {"300 K": [0.25, 0.25, 0.26, null], "600 K": [0.25, 0.25, 0.26, null], "900 K": [0.25, 0.26, 0.27, null]}, "highest_power_factor_over_relaxation_time_1e10_W_per_m_K2_s": {"300 K": 2.0, "600 K": 5.6, "900 K": 10}, "doping_at_that_power_factor_per_cm3": {"300 K": 1e+19, "600 K": 3e+19, "900 K": 6e+19}, "seebeck_coefficient_at_that_power_factor_microvolt_per_K": {"300 K": -134, "600 K": -134, "900 K": -134}, "gap_of_these_bands_eV": 1.98}, "ground_state": {"method": "r²SCAN", "program": "dft", "energy_above_hull_meV_per_atom": 84, "magnetic_order": "none"}, "notes_on_the_results": {"notes": ["The bands have a gap of 1.98 eV, against a gap of 1.98 eV without spin–orbit coupling.", "Within 0.3 eV of their bottom, the conduction bands have minima at Γ (one valley).", "A null Seebeck coefficient at one doping is where the Fermi level would lie over 0.5 eV beyond the gap, which wasn't calculated."]}, "run_times": {"this_property": ["r²SCAN+SOC single point with band energies (13 atoms, 60 k-points, bands at 76 k-points): 50 s on 4 vCPUs (Intel Xeon Platinum 8488C).", "r²SCAN+SOC single point with band energies, 2 runs (13 atoms, 60 k-points): 10 s (bands at 48 k-points) and 26 s (bands at 226 k-points) on 16 vCPUs (AMD EPYC).", "BoltzTraP2, band interpolation and Boltzmann transport (13 atoms, 10 bands, 310 irreducible k-points): 8 s on 4 vCPUs (AMD EPYC).", "BoltzTraP2, band interpolation and search for valleys (13 atoms, 10 bands, 310 irreducible k-points): 5 s on 4 vCPUs (AMD EPYC).", "Together these used 14 vCPU-minutes."]}}